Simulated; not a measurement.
{"formula": "Ta4AlC3", "space_group": "P6_3/mmc", "property": "the elastic constants, and the bulk, shear and Young's moduli", "method": {"name": "small strains, starting from the crystal as relaxed in revPBE", "program": "our DFT code", "run_in": "revPBE", "as_run": ["Our DFT code strained the relaxed crystal, in revPBE."], "in_general": "The cell is strained slightly along each independent direction, its atoms are relaxed, and the elastic constants are read from the stresses, in the ground state's own method and magnetic order. The moduli are Hill's means for a dense polycrystal at 0 K. They say how a perfect crystal gives at first, and nothing of when it yields or breaks. Our DFT code, VASP or ABINIT gives the forces and stresses, and our own scripts fit the constants to them. Outside our DFT code they also relax the atoms, and they correct VASP's stress for its cutoff.", "caveats": ["Two forms have this group. This is α, of the Ti₄AlN₃ type, and β is calculated apart."]}, "notes": ["Our DFT code strained the relaxed crystal, in revPBE."], "caution": "Some of these results are doubtful; see the notes after them.", "values": {"bulk_modulus_in_GPa": 229, "shear_modulus_in_GPa": 148, "Young's_modulus_in_GPa": 365}, "structure": {"cell": {"a": 3.148, "c": 24.337}, "sites": [["Ta", "4e", 0, 0, 0.1571], ["Ta", "4f", "1/3", "2/3", 0.0552], ["Al", "2c", "1/3", "2/3", 0.25], ["C", "2a", 0, 0, 0], ["C", "4f", "1/3", "2/3", 0.6079]], "relaxed_in": "revPBE", "starting_structure": "a measured one from the Crystallography Open Database"}, "notes_on_the_results": {"notes": ["Elastic constants in GPa (atoms relaxed under strains of about 2%, x along a and y in the plane of a and b): C₁₁ = 430, C₁₂ = 146, C₁₃ = 138, C₃₃ = 366, C₄₄ = 168.", "A polycrystal, by Hill's mean: bulk modulus 229 GPa, shear modulus 148 GPa, Young's modulus 365 GPa, Poisson's ratio 0.23.", "A strain moves atoms by up to 0.07 Å, so a constant may depend on the strain's size."]}, "run_times": {"this_calculation": ["Our DFT code, revPBE relaxation in a fixed cell for the elastic constants, 5 runs (16 atoms, 1,323 k-points): from 18 s (5 steps) to 1.8 min (6 steps) on 16 vCPUs, summing to 4.1 min.", "Our DFT code, revPBE single point for the elastic constants (16 atoms, 1,323 k-points): 6 s on 16 vCPUs (AMD EPYC).", "Together these used 67 vCPU-minutes."]}}